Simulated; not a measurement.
{"formula": "EuH2", "space_group": "P6_3/mmc", "property": "orbital make-up of the electronic states", "method": {"name": "r²SCAN, with Löwdin's projections of the states", "program": "our DFT code", "known_error": "In our tests on 61 crystals, our DFT code and VASP agreed within 0.05 eV on a centre and 1 point on a share nine times in ten, but another choice of orbitals often changes a share by 10 to 60% of itself, and typically moves a centre by 0.1 eV, or by 0.3 for an early metal's d and 0.7 for a metal's p."}, "notes": ["Our DFT code projects the states on free atoms' orbitals, made orthogonal by Löwdin's method, and our own script averages over energy, so counts and shares are approximate.", "A shell's centre is the mean energy of the middle 80% of its filled states, over all its element's atoms, and its marks are the means around their 10% and 90% points. Its count includes its share of the bonds, so a formally empty shell has one too.", "Energies are from the Fermi level, and states are counted down to −12 eV, or −17 for Eu 5d. A shell may have gaps between its marks, so its centre is a mean and needn't be a level. Weight in a distant band can pull a mark far out, and the centre too.", "Densities of states are of both spins, and are converged to about 5%, except beside narrow peaks and in dips. Those at the Fermi level are averaged over about 0.1 eV, so beside a steep edge they take in its tail.", "The rest of the states lies in shells that aren't named, such as most elements' outer s, or in no orbital, as between the atoms. Most metals' empty p shells aren't projected on, so their neighbours' counts and shares take in part of that weight.", "The d shell of Eu is wide enough to take in part of the neighbours' states, so its weight in the filled states and at the Fermi level can be too high.", "These states are calculated without spin–orbit coupling, which would split Eu 4f.", "The remaining notes are on the crystal's structure and ground state.", "r²SCAN can make the volume of a compound of divalent Eu 5% too small.", "r²SCAN can choose the wrong magnetic order in a metal."], "caution": "The crystal's structure or ground state is in some doubt; see the notes after the results.", "structure": {"cell": {"a": 3.989, "c": 5.469}, "sites": [["Eu", "2c", "1/3", "2/3", 0.25], ["H", "2a", 0, 0, 0], ["H", "2d", "1/3", "2/3", 0.75]], "relaxed_in": "r²SCAN", "starting_structure": "a calculated one from the Open Quantum Materials Database"}, "values": {"filled_shells": {"Eu 5d": {"electrons_per_atom": 1.5, "centre_eV": -4.38, "lower_mark_eV": -5.5, "upper_mark_eV": -1.8}, "Eu 4f": {"electrons_per_atom": 6.9, "centre_eV": -0.6, "lower_mark_eV": -0.8, "upper_mark_eV": -0.5}, "H 1s": {"electrons_per_atom": 1.1, "centre_eV": -4.57, "lower_mark_eV": -6.0, "upper_mark_eV": -3.4}}, "states_at_the_fermi_level_per_eV_per_atom": 0.065, "mean_states_per_eV_per_atom_in_ranges_from_the_fermi_level": {"−1.5 to 0 eV": 1.56, "−0.3 to 0 eV": 0.081, "0 to 0.3 eV": 0.07, "0 to 1.5 eV": 0.25}, "shares_at_the_fermi_level_percent": {"Eu 4f": 53, "Eu 5d": 37, "H 1s": 6, "the rest": 4}, "states_at_the_fermi_level_per_eV_per_atom_of_its_element": {"Eu 5d": 0.071, "Eu 4f": 0.1, "H 1s": 0.006}}, "ground_state": {"method": "r²SCAN", "program": "our DFT code", "energy_above_hull_meV_per_atom": 35, "magnetic_order": "ferromagnetic"}, "notes_on_the_results": {"notes": ["Within 1.5 eV of the Fermi level the density of states, per eV and atom and averaged over about 0.1 eV, is highest (6.97) at −0.55 eV. It stays above half of that from −0.78 to −0.43 eV. Unaveraged, it is under 0.002, as in a gap or a very light band, from about −1.99 to −1.14 eV.", "The remaining notes are on the crystal's structure and ground state.", "The crystal lies 35 meV per atom above another structure of this formula, a measured one (COD 1521434) in space group Pnma.", "r²SCAN puts europium's filled 4f states too high, which often closes a gap, and then makes its magnetic order unreliable. In that functional the crystal's electrons nearly fill whole bands, so the real one may well be a semiconductor."]}, "run_times": {"this_property": ["Our DFT code, r²SCAN single point with density of states (6 atoms, 700 k-points, 4,332-point k-mesh for the density of states, spin-polarised): 12 s on 16 vCPUs (AMD EPYC)."]}}